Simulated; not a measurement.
{"formula": "CaZnPI", "space_group": "R-3m", "property": "refractive index and optical absorption", "method": {"name": "r²SCAN+rVV10 by independent particles, moved to HSE06's gap, without excitons, local fields, phonons or spin–orbit coupling", "program": "dft", "known_error": "In our tests on 54 crystals with direct gaps over 1.2 eV, it missed the refractive index measured below the gap by 3% on average, while Abbe numbers were about a quarter too high, and absorption near the edge was often only half the measured."}, "notes": ["Local fields would lower the index and the absorption most for light polarised perpendicular to its layers. In our tests on four layered semiconductors, that index less the one within the layers was 0.2 to 0.6 too high, so a large birefringence may be half the real one, and a small one many times too small or of the wrong sign. If p, d or f levels of I form a band edge, spin–orbit coupling mixes them, which can brighten a weak or forbidden transition, though not one that parity forbids, and can shrink the spread between polarisations.", "The onsets share the error of HSE06's gap. In our tests on 150 semiconductors to which it gave 1 to 4 eV, HSE06 missed the measured gap by 0.3 eV on average, and was up to about 1 eV too narrow in ionic ones.", "The remaining notes are on the crystal's structure and ground state.", "The gap in r²SCAN+rVV10 is typically 20 to 30% too narrow, by our tests."], "caution": "Some of these results are doubtful; see the notes after them.", "structure": {"cell": {"a": 4.109, "c": 42.222}, "sites": [["Ca", "6c", 0, 0, 0.0792], ["Zn", "6c", 0, 0, 0.3121], ["P", "6c", 0, 0, 0.371], ["I", "6c", 0, 0, 0.2083]], "relaxed_in": "r²SCAN+rVV10", "starting_structure": "a calculated one from the Alexandria database"}, "values": {"refractive_index_at_long_wavelengths": 2.53, "electronic_permittivity": 6.4, "refractive_index_at_589_nm": 2.74, "refractive_index_at_589_nm_by_polarisation": {"across c": 2.79, "along c": 2.64}, "birefringence_at_long_wavelengths": 0.083, "birefringence_at_589_nm": 0.153, "abbe_number": null, "onset_of_direct_absorption_at_1_per_μm_eV": 2.6, "onset_above_band_gap_eV": 0.65, "onset_of_direct_absorption_at_10_per_μm_eV": 3.27, "direct_absorption_at_589_nm_per_μm": 0.017, "efficiency_of_an_ideal_solar_cell_0.5_μm_thick_by_direct_absorption_percent": 8.3}, "ground_state": {"method": "r²SCAN+rVV10", "program": "dft", "energy_above_hull_meV_per_atom": 38, "magnetic_order": "none"}, "notes_on_the_results": {"notes": ["Every transition is moved up by 0.55 eV, which makes the least direct gap 1.95 eV, as in HSE06. That is also its band gap.", "The transition across r²SCAN+rVV10's least direct gap, at Γ, is forbidden or nearly so: its Kane energy 2|p|²/m is under 0.01 eV. The first transition at that point whose mean Kane energy is 1 eV or more lies 0.70 eV higher.", "Direct absorption that is under 1 per μm, but can still matter in a thick piece, begins at the least direct gap of 1.95 eV.", "Some polarisation reaches 1 per μm at 2.59 eV, and at 3.29 eV all of them do, a spread of 0.71 eV. By axis, it is first reached at 2.59 eV across c and 3.29 eV along c.", "Up to 9 eV, the mean ε₂, smoothed by 0.1 eV, has a peak of 13 at 4.5 eV.", "Light of 589 nm lies above the direct gap, so the index there is the real part of a complex one, which we haven't tested and which can change fast with the wavelength. The mean index rises by 0.2303 from 656 to 486 nm, for an Abbe number of 7.6, which doesn't count, since the crystal absorbs at or near those wavelengths.", "Sunlight (AM1.5G) offers 15.8 mA/cm² above the band gap of 1.95 eV, of which a film 500 nm thick on a mirror, with no reflection at its front, absorbs 5.6. With only the radiative loss of a perfect absorber with that gap, a film's efficiency would be 8.3%.", "Spin–orbit coupling, which is left out, narrows the least direct gap by 0.09 eV, and may move the onsets by as much."]}, "run_times": {"this_property": ["HSE06 single point with band energies (8 atoms, 100 k-points, bands at 2 k-points): 47 s on 16 vCPUs (Intel Xeon).", "r²SCAN+rVV10 single point with independent-particle optics (8 atoms, 100 k-points, 92 bands, k·p interpolation between the k-points): 54 s on 4 vCPUs (Intel Xeon).", "r²SCAN+rVV10 single point with independent-particle optics (8 atoms, 100 k-points, 1 k-point for the optics, 23 empty bands): 17 s on 4 vCPUs (AMD EPYC).", "Together these used 17 vCPU-minutes."]}}